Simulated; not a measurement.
{"material": "amorphous SiO₂/largely crystalline HfO₂ with an oxide layer of 75% Cs and 25% Pb", "family": "dipole layers between amorphous silica and largely crystalline hafnia", "design": {"dopant": "Cs", "codopant": "Pb", "share": 25}, "added_cations_1e14_per_cm2": {"Cs": 5.44, "Pb": 1.81}, "method": "Learned potentials made this structure. NEP89 quenched the two films, and PET-MAD relaxed them, and then, with every mass set to 25 u, melted the middle of the stack at 5000 K, held it at 3200 K for 4.5 ps, cooled it to 1400 K in 9 ps and then to 100 K, and relaxed it. r²SCAN at 500 eV (PAW, Γ point, dipole correction) then relaxed it for up to 12 steps, towards 0.12 eV/Å. Atoms tagged 0 stayed where the potentials put them, and those tagged 2 moved as one body. The undoped stacks' and crystalline oxides' values were calculated beforehand in the DFT code, with the same PAW files. A threshold shift is the vacuum step of a blank, which is the same stack with a layer of HfO₂, less this stack's.", "check_against_measurements": "This method missed its check: for six elements, differences between mean shifts were 0.32 V off, where 0.25 was allowed and predicting no change gives 0.44. That supports a large change's direction, and not its size. The other quantities are unchecked. No measured shift was compared for Cs. No measured shift was compared for Pb.", "limits": "There is no silicon channel, gate metal or fixed charge, and the layer was put at the interface by hand. The potentials have no explicit long-range electrostatics. PET-MAD's energies favour large dipoles more than r²SCAN's do, so it probably exaggerates differences between layers. The slab's free faces can set its gap. The melt's height is fixed by an assumed volume for each oxide, which the added thickness mostly repeats.", "note": "This is one small glass. Its step scatters from glass to glass by 0.6 to 1.2 V, depending on the layer, so only the mean of many is a prediction. A state's shares are as the DFT code divides it among the atoms, and another division would give other shares.", "zero_of_the_shifts": "The blank only adds HfO₂ to HfO₂, which should shift nothing, yet its vacuum step lies 0.26 ± 0.05 V from that of the stack with no layer, for an unknown cause. So the zero of these shifts is unsure by about that much, and those from the blank were mostly more negative than the measured ones.", "threshold_shift_of_all_cells_V": {"mean": -2.036, "standard_error": 0.105, "cells": 127, "mean_from_the_stack_with_no_layer": -1.767}, "r2SCAN": {"vacuum_step_hafnia_less_silica_eV": -0.426, "slab_gap_eV": 3.625, "highest_filled_state_shares": {"O": 0.8, "Si": 0.0, "Hf": 0.04, "Pb": 0.13, "Cs": 0.03}, "lowest_empty_state_shares": {"O": 0.36, "Si": 0.03, "Hf": 0.04, "Pb": 0.45, "Cs": 0.13}, "threshold_shift_V": -1.002, "largest_force_left_eV_per_angstrom": 0.083, "dopants": {"Cs": {"effective_coordination_number": 6.27, "oxygen_bond_angstrom": 3.06, "share_of_its_oxygens_on_Si": 0.39, "share_of_its_oxygens_on_Hf": 0.64}, "Pb": {"effective_coordination_number": 3.14, "oxygen_bond_angstrom": 2.305, "share_of_its_oxygens_on_Si": 0.25, "share_of_its_oxygens_on_Hf": 0.75}}, "Si_O_Si_bridges": 46, "oxygens_on_one_Si": 4, "O_O_bonds": 0}, "structure_from_the_learned_potentials": {"cell_angstrom": [10.5, 10.5, 30.0], "elements": "O Si Si Si O O O Si O O O Si Si O Si O Si Si Si O Si O O Si O O O Si Si O O O O O Si O O Si O O Si O O O O Si O O Si O O O O Si O Si O O O Si Si O O Si O O O O O O O O O O O O O O O Hf O O O Hf O O O Hf O O Hf O Hf O O O O Hf O O O Hf O O Hf O O Hf Hf Hf O O O Hf O Hf O O O O O Hf Hf Hf Hf O O O Hf Hf O O Hf O O O Hf Hf Hf O Hf O O O Pb O Cs Cs Pb Cs O O Cs Cs Cs O O", "tags": "0011110000011011100100011010011000111010011111001101010011111000110111101221211111121212122121112112222112212112212122121212211112221222112122211111111111111", "positions_angstrom": [[3.377, 3.662, 5.803], [4.443, 4.417, 6.787], [7.034, 6.389, 9.062], [4.467, 1.071, 12.235], [7.55, 7.294, 12.736], [1.425, 6.378, 11.794], [4.053, 10.207, 8.252], [3.452, 9.07, 7.249], [10.32, 10.194, 5.617], [0.429, 7.787, 6.9], [9.6, 4.135, 7.114], [3.531, 8.793, 11.9], [4.784, 10.18, 9.677], [0.727, 4.237, 5.159], [4.022, 3.724, 13.727], [3.975, 10.076, 12.85], [0.845, 7.784, 11.214], [1.226, 7.245, 8.248], [0.24, 4.218, 8.233], [2.875, 4.841, 13.303], [5.361, 7.169, 6.731], [0.87, 9.965, 8.071], [9.397, 2.346, 5.126], [8.29, 7.854, 11.454], [0.609, 1.257, 10.01], [4.699, 8.564, 6.345], [7.95, 1.455, 10.761], [9.644, 3.925, 5.528], [10.428, 0.563, 8.747], [1.914, 8.938, 11.682], [9.059, 10.254, 9.162], [4.219, 6.012, 6.664], [7.773, 5.666, 7.759], [6.551, 6.678, 5.739], [0.841, 2.777, 10.631], [5.06, 3.318, 10.638], [10.345, 3.719, 9.693], [0.819, 9.331, 6.571], [6.027, 1.277, 12.566], [2.749, 7.837, 8.086], [1.814, 3.294, 6.006], [8.08, 7.288, 9.932], [4.214, 0.864, 10.645], [3.681, 2.271, 12.987], [5.309, 4.492, 12.931], [2.957, 5.918, 12.086], [6.019, 4.172, 6.394], [0.948, 5.666, 8.344], [7.807, 10.496, 10.12], [6.37, 10.31, 9.407], [9.992, 1.498, 7.493], [9.884, 7.939, 11.832], [1.41, 1.772, 5.595], [3.734, 3.934, 9.886], [2.364, 9.515, 6.121], [7.235, 5.285, 6.249], [3.732, 7.31, 12.573], [2.4, 3.125, 10.2], [0.672, 7.823, 9.639], [7.537, 1.914, 12.262], [6.082, 4.292, 11.449], [4.112, 3.984, 8.312], [5.928, 7.349, 8.259], [10.37, 1.303, 5.912], [6.459, 5.415, 10.294], [0.534, 2.932, 12.143], [1.483, 3.366, 7.604], [7.846, 9.451, 11.385], [4.41, 8.836, 10.542], [7.417, 3.541, 12.016], [3.574, 5.391, 10.676], [8.346, 4.826, 5.133], [1.783, 4.133, 17.673], [3.397, 5.378, 23.057], [10.396, 0.127, 23.054], [10.46, 1.517, 19.003], [6.896, 7.905, 22.866], [5.139, 6.608, 21.242], [9.495, 9.186, 14.777], [3.564, 7.768, 20.535], [3.2, 6.558, 19.054], [1.201, 9.198, 17.14], [1.591, 1.518, 21.246], [10.397, 3.904, 24.442], [0.225, 9.591, 19.881], [8.645, 2.61, 24.814], [4.038, 3.624, 19.093], [1.647, 1.24, 23.336], [3.092, 9.449, 19.44], [5.146, 7.862, 24.822], [3.397, 3.902, 24.439], [4.138, 3.474, 15.317], [5.148, 1.239, 23.336], [8.875, 10.104, 17.608], [1.646, 6.982, 21.165], [8.325, 4.264, 17.201], [3.395, 2.651, 22.853], [8.737, 0.185, 19.56], [4.863, 1.392, 21.092], [1.65, 5.05, 24.873], [3.397, 0.124, 23.051], [8.647, 6.496, 23.354], [1.646, 2.61, 24.807], [9.988, 4.231, 19.444], [3.412, 2.594, 17.412], [8.647, 10.307, 24.87], [10.398, 5.38, 23.061], [6.882, 7.562, 20.655], [10.396, 9.159, 24.449], [1.528, 0.027, 18.624], [2.986, 1.418, 19.167], [5.147, 2.609, 24.808], [10.389, 2.655, 22.855], [9.843, 8.748, 16.631], [5.147, 5.049, 24.872], [10.267, 7.854, 20.752], [10.388, 7.906, 22.868], [8.644, 7.864, 24.828], [4.741, 1.046, 17.461], [6.895, 2.653, 22.854], [9.079, 6.954, 16.802], [8.646, 1.243, 23.339], [8.843, 5.72, 18.353], [5.149, 6.491, 23.35], [6.898, 3.902, 24.442], [8.89, 1.532, 21.134], [5.436, 8.897, 20.067], [7.147, 6.494, 19.003], [4.944, 0.286, 19.399], [3.397, 9.158, 24.445], [6.899, 5.378, 23.058], [1.648, 10.305, 24.867], [0.009, 2.718, 20.73], [5.146, 10.305, 24.868], [1.644, 7.863, 24.82], [8.649, 5.051, 24.874], [1.633, 5.377, 19.264], [3.261, 2.673, 20.718], [6.897, 9.157, 24.448], [1.741, 4.073, 20.783], [1.647, 6.492, 23.35], [6.898, 0.125, 23.054], [3.394, 7.903, 22.865], [8.699, 6.571, 21.234], [7.561, 9.497, 13.912], [8.395, 1.336, 13.46], [6.218, 5.828, 15.842], [6.759, 3.702, 20.268], [10.454, 2.913, 17.136], [3.758, 9.148, 15.937], [8.37, 8.974, 20.502], [1.896, 1.382, 16.925], [9.76, 5.028, 13.543], [7.151, 1.787, 16.25], [0.86, 0.726, 13.754], [6.878, 0.733, 19.193], [0.096, 6.749, 19.055]]}, "structure_after_r2SCAN": {"cell_angstrom": [10.5, 10.5, 30.0], "elements": "O Si Si Si O O O Si O O O Si Si O Si O Si Si Si O Si O O Si O O O Si Si O O O O O Si O O Si O O Si O O O O Si O O Si O O O O Si O Si O O O Si Si O O Si O O O O O O O O O O O O O O O Hf O O O Hf O O O Hf O O Hf O Hf O O O O Hf O O O Hf O O Hf O O Hf Hf Hf O O O Hf O Hf O O O O O Hf Hf Hf Hf O O O Hf Hf O O Hf O O O Hf Hf Hf O Hf O O O Pb O Cs Cs Pb Cs O O Cs Cs Cs O O", "tags": "0011110000011011100100011010011000111010011111001101010011111000110111101221211111121212122121112112222112212112212122121212211112221222112122211111111111111", "positions_angstrom": [[3.377, 3.662, 5.803], [4.443, 4.417, 6.787], [7.061, 6.427, 9.036], [4.55, 1.097, 12.201], [7.547, 7.236, 12.643], [1.413, 6.46, 11.723], [4.053, 10.207, 8.252], [3.452, 9.07, 7.249], [10.32, 10.194, 5.617], [0.429, 7.787, 6.9], [9.6, 4.135, 7.114], [3.546, 8.843, 11.868], [4.827, 10.185, 9.647], [0.727, 4.237, 5.159], [4.068, 3.835, 13.54], [4.018, 10.121, 12.806], [0.83, 7.876, 11.178], [1.226, 7.245, 8.248], [0.24, 4.218, 8.233], [2.864, 4.866, 13.133], [5.361, 7.169, 6.731], [0.87, 9.965, 8.071], [9.397, 2.346, 5.126], [8.275, 7.892, 11.417], [0.604, 1.272, 10.005], [4.699, 8.564, 6.345], [7.898, 1.478, 10.634], [9.644, 3.925, 5.528], [10.428, 0.563, 8.747], [1.935, 9.006, 11.619], [9.082, 10.23, 9.152], [4.219, 6.012, 6.664], [7.773, 5.666, 7.759], [6.551, 6.678, 5.739], [0.844, 2.792, 10.63], [5.075, 3.359, 10.593], [10.34, 3.72, 9.686], [0.819, 9.331, 6.571], [6.101, 1.31, 12.557], [2.749, 7.837, 8.086], [1.814, 3.294, 6.006], [8.104, 7.342, 9.879], [4.326, 0.9, 10.606], [3.774, 2.334, 12.909], [5.344, 4.611, 12.79], [2.944, 5.992, 11.974], [6.019, 4.172, 6.394], [0.948, 5.666, 8.344], [7.803, 10.484, 10.067], [6.398, 10.259, 9.309], [9.992, 1.498, 7.493], [9.871, 8.038, 11.79], [1.41, 1.772, 5.595], [3.728, 3.956, 9.872], [2.364, 9.515, 6.121], [7.235, 5.285, 6.249], [3.733, 7.349, 12.514], [2.408, 3.132, 10.202], [0.645, 7.856, 9.606], [7.592, 1.936, 12.155], [6.133, 4.324, 11.358], [4.112, 3.984, 8.312], [5.928, 7.349, 8.259], [10.37, 1.303, 5.912], [6.496, 5.442, 10.232], [0.54, 2.982, 12.135], [1.483, 3.366, 7.604], [7.804, 9.48, 11.357], [4.437, 8.858, 10.518], [7.45, 3.562, 11.948], [3.554, 5.451, 10.571], [8.346, 4.826, 5.133], [1.795, 4.654, 17.2], [3.363, 5.9, 22.504], [10.362, 0.649, 22.5], [10.381, 2.048, 18.448], [6.862, 8.427, 22.313], [5.115, 7.12, 20.69], [9.779, 9.297, 14.555], [3.524, 8.262, 20.024], [3.14, 7.092, 18.503], [1.322, 9.655, 16.736], [1.551, 2.039, 20.692], [10.363, 4.426, 23.889], [0.199, 10.133, 19.398], [8.611, 3.132, 24.261], [4.123, 4.075, 18.59], [1.612, 1.762, 22.783], [3.057, 9.958, 19.006], [5.112, 8.384, 24.269], [3.363, 4.424, 23.886], [4.238, 3.746, 15.124], [5.114, 1.761, 22.783], [8.881, 10.283, 17.177], [1.578, 7.446, 20.591], [8.095, 4.598, 16.916], [3.361, 3.173, 22.3], [8.708, 0.672, 19.036], [4.867, 1.912, 20.584], [1.616, 5.572, 24.32], [3.362, 0.646, 22.497], [8.612, 7.018, 22.8], [1.612, 3.132, 24.254], [10.03, 4.823, 18.952], [3.429, 3.052, 16.97], [8.613, 10.828, 24.317], [10.363, 5.902, 22.508], [6.849, 8.086, 20.093], [10.362, 9.681, 23.896], [1.52, 0.548, 18.158], [2.976, 1.91, 18.703], [5.112, 3.131, 24.255], [10.355, 3.177, 22.302], [10.012, 8.892, 16.44], [5.113, 5.571, 24.319], [10.202, 8.389, 20.216], [10.354, 8.428, 22.314], [8.61, 8.385, 24.275], [4.664, 1.411, 16.977], [6.861, 3.175, 22.301], [9.154, 7.085, 16.192], [8.612, 1.765, 22.786], [8.743, 6.117, 17.856], [5.115, 7.013, 22.797], [6.864, 4.424, 23.888], [8.866, 2.047, 20.589], [5.396, 9.372, 19.474], [7.112, 7.108, 18.398], [4.924, 0.779, 18.908], [3.363, 9.68, 23.892], [6.864, 5.9, 22.505], [1.614, 10.827, 24.314], [-0.012, 3.232, 20.197], [5.111, 10.827, 24.315], [1.61, 8.385, 24.267], [8.614, 5.573, 24.321], [1.535, 5.933, 18.757], [3.26, 3.195, 20.202], [6.863, 9.679, 23.895], [1.748, 4.588, 20.222], [1.613, 7.014, 22.797], [6.863, 0.647, 22.5], [3.36, 8.425, 22.312], [8.664, 7.067, 20.653], [7.799, 9.69, 13.934], [8.523, 1.357, 13.296], [6.366, 6.222, 15.192], [6.742, 4.23, 19.76], [10.515, 3.399, 16.588], [3.94, 8.904, 16.125], [8.342, 9.514, 20.063], [1.808, 1.928, 16.489], [9.771, 5.18, 13.436], [7.08, 2.209, 15.843], [1.089, 0.806, 13.747], [6.864, 1.206, 18.643], [0.014, 7.404, 18.406]]}, "run_times": ["melt and quench of 2 cells with the learned potential PET-MAD, 64 runs (157 atoms): 2,016 to 4,639 s each on 4 vCPUs (AMD EPYC, Intel Xeon).", "r²SCAN relaxation, 127 runs (157 atoms): 111 to 1,214 s each on 16 vCPUs (AMD EPYC, Intel Xeon).", "HSE06 single point, 4 runs (157 atoms): 427 to 659 s each on 16 vCPUs (AMD EPYC)."]}